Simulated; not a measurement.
{"formula": "C9H5CrNO4", "space_group": "P2_1/c", "property": "point defect", "of": {"defect": "Cl on O's site", "site": ["O", "4e", 0.4533, 0.6182, 0.0543]}, "method": {"name": "r²SCAN+rVV10 supercell at one k-point, searched from several starting structures in PBEsol, relaxed in VASP, given its energies by single points in our DFT code, corrected for its size, and set against HSE06's band edges", "program": "VASP 6.6.1 for the supercells' structures, with our DFT code for their energies, our DFT code for the band edges and the permittivity, and pydefect 0.10.1 for the correction", "known_error": "Twenty donors' levels were 0.15 eV from measured ones on average, but the seven deeper than 0.1 eV were 0.4 off and the worst 1.4; formation energies were 0.5 eV off for Schottky and Frenkel pairs, nearly all in halides, and a like calculation of neutral oxygen vacancies was 0.8 eV off. All those tests but the oxygen vacancies' had VASP's energies for the supercells, and not our DFT code's. The cells weren't relaxed again in our DFT code, which would usually change the energies only slightly. A capture's relaxation and emission peak are more sensitive to that."}, "notes": ["Charges from +1 to −1 were calculated, in a supercell of 160 atoms whose images lie 11.8 Å apart. There, at one mean-value k-point, away from Γ, VASP relaxed twelve defect structures with PBEsol, and then, with r²SCAN+rVV10, the best at each charge that the defect held. A relaxation stops, often at its first step in the second functional, once it is predicted to gain under 4 meV more in the first or 8 meV in the second, and that gain is counted. One that runs out of steps may have up to 50 meV left. The size correction (after Kumagai and Oba) uses a static permittivity of 3.4 to 5.1 by axis. Of three sites it is on the one that is lowest at a charge of +1, by 0.74 and 1.19 eV in PBEsol. Its other charges were started only there, and on another site its levels may differ. Of the four sites that O has, only three were calculated.", "Only the nearest neighbours are listed, so longer bonds may be left out. In such a compound of Cr, HSE06's gap may be too wide as well as too narrow, and the levels' depths err with it. The edges' error also passes into the formation energies of charged states, and of those with a shallow or localised carrier."], "caution": "Some of these results are doubtful; see the notes after them.", "values": {"host_band_gap_eV": 2.69, "stable_charges": [1, 0, -1], "transition_levels": [{"charges": "+1/0", "above_valence_band_eV": 0.8, "below_conduction_band_eV": 1.9}, {"charges": "0/-1", "above_valence_band_eV": 2.19, "below_conduction_band_eV": 0.51}], "formation_energy_with_fermi_level_at_valence_band_top_eV": {"+1": 1.46, "0": 2.26, "-1": 4.44}, "formation_energy_with_fermi_level_in_mid_gap_eV": 2.26, "growth_for_these_energies": {"chemical_potentials_from_elements_at_0_K_eV": {"Cl": -2.13, "O": -2.37}, "in_equilibrium_with": ["the phases into which the crystal would decompose, in its place", "elemental C", "solid NH₄CH₂O₂N from the Materials Project", "solid NH₄HCO₃ from the Materials Project", "solid (NH₄)₄(CO₃)(HCO₃)₂·H₂O from the Materials Project", "solid NH₄Cl from the Materials Project"]}, "unpaired_electrons": {"+1": 0, "0": 1, "-1": 0}, "capture_of_a_carrier": {"charge_before": 1, "captures": "electron", "zero_phonon_line_eV": 1.9, "relaxation_energy_eV": 0.64, "mean_phonon_energy_meV": 67, "huang_rhys_factor": null, "classical_barrier_to_nonradiative_capture_eV": null, "emission_peak_if_radiative_eV": 1.26, "emission_width_at_300_K_eV": 0.53}}, "structure": {"cell": {"a": 8.034, "b": 8.649, "c": 12.199, "beta": 91.98}, "sites": [["N", "4e", 0.229, 0.0442, 0.4038], ["H", "4e", 0.0557, 0.6007, 0.828], ["H", "4e", 0.1303, 0.6673, 0.5582], ["H", "4e", 0.1807, 0.5813, 0.1518], ["H", "4e", 0.1619, 0.1018, 1.0066], ["H", "4e", 0.4654, 0.1627, 0.9863], ["Cr", "4e", 0.4415, 0.5935, 0.8856], ["C", "4e", 0.0283, 0.7469, 0.5693], ["C", "4e", 0.0574, 0.6123, 0.1215], ["C", "4e", 0.074, 0.0108, 0.367], ["C", "4e", 0.1318, 0.2107, 0.9672], ["C", "4e", 0.2584, 0.1826, 0.4509], ["C", "4e", 0.3331, 0.7257, 0.3613], ["C", "4e", 0.3653, 0.1656, 0.6706], ["C", "4e", 0.3974, 0.5524, 0.7389], ["C", "4e", 0.4325, 0.2154, 0.48], ["O", "4e", 0.2458, 0.211, 0.7103], ["O", "4e", 0.2647, 0.6081, 0.3498], ["O", "4e", 0.3665, 0.5343, 0.6466], ["O", "4e", 0.4533, 0.6182, 0.0543]], "relaxed_in": "r²SCAN+rVV10", "starting_structure": "a measured one from the Crystallography Open Database"}, "ground_state": {"method": "r²SCAN+rVV10", "program": "our DFT code", "energy_above_hull_meV_per_atom": 393, "magnetic_order": "none"}, "notes_on_the_results": {"notes": ["Aligned by the mean electrostatic potential, HSE06's valence-band top lies 0.54 eV below r²SCAN+rVV10's, and its conduction-band bottom 0.43 eV above r²SCAN+rVV10's, whose gap is 1.73 eV with the supercell's settings. Unless it is said below, a deep level stays put while those edges move, so its depth changes by that edge's shift.", "The formation energies and levels are from single points in our DFT code with r²SCAN+rVV10, at the same k-point, on the structures that VASP relaxed: the perfect cell's and the defect's at charges of +1, 0 and −1. The elements' energies are our DFT code's too, as the chemical potentials are. The structures, the spins, the orbitals that decide which states count and the relaxation that follows a capture are VASP's. So are r²SCAN's own gap and band edges above, and the energy by which the perfect crystal traps a carrier, which therefore compares only roughly with the energies here.", "At a charge of +1, it has 1 C at 1.78 Å, where O had 1 C at 1.32 Å, and lies 0.5 Å off the site. At a charge of 0, with one unpaired electron and 63% of the atoms' spin on one Cr, it has 1 C at 1.80 Å, where O had 1 C at 1.32 Å, and lies 0.7 Å off the site. At a charge of −1, it has 1 C at 1.81 Å, where O had 1 C at 1.32 Å, and lies 0.8 Å off the site.", "By these energies the crystal can't form from H₂, N₂ and O₂ at 1000 K and 1 bar (−0.71 eV for H, −1.03 eV for N and −1.10 eV for O), so, of the growths that its competing phases allow, the one that needs the least of those gases is taken, whether or not it is the best. These energies put the crystal 393 meV per atom above its competing phases of other formulas, so it is taken as level with them, which narrows the chemical potentials' range or fixes them.", "At a charge of +1 the defect can capture an electron from the conduction-band bottom, which frees 1.90 eV. The atoms then move, by 4.1 amu^½ Å in mass-weighted distance, and give 0.64 eV to phonons, so the emission peaks at 1.26 eV. Of that relaxation, 0.08 eV is the correction for the cell's size, mostly for the ions' polarisation beyond it. The motion and its forces are only those within the cell. By the forces that set off that motion, the phonons' mean energy is 67 meV. That makes the band 0.49 eV wide at half its height in the cold, and 0.53 eV at 300 K. The classical barrier to capture and the Huang–Rhys factor are too sensitive to the small forces that were left on the initial structure to be given. Any error in HSE06's gap passes into these energies. Stiff modes rule the phonons' mean energy, and far softer ones the atoms' motion, so a Huang–Rhys factor made from that energy couldn't be trusted. The electron is taken from its band's edge, though by this method it first traps itself in this crystal, by perhaps 0.25 eV, which would lower the zero-phonon line by as much. In our tests in GaN, this method's emission peaks were 0.15 to 0.9 eV too low.", "No growth is in equilibrium with so unstable a crystal. Its own atoms' chemical potentials are on average 0.39 eV higher than those that are used, and one element's may be many times that, which would shift the formation energies, but not the levels. The supercell's shape and volume were held, and the strain around this Cl reaches its images, so the formation energies may be too high or too low.", "The remaining notes are on the crystal's structure and ground state.", "Its volume ends 8% smaller than in the measured structure from which it began. The calculation leaves out thermal and zero-point expansion.", "In our tests on crystals of molecules, so narrow a gap in r²SCAN+rVV10 was typically 25 to 40% narrower than HSE06's."]}, "run_times": {"this_property": ["Our DFT code, r²SCAN single point, 2 runs (80 atoms): 8 s (12 k-points) and 38 s (60 k-points) on 16 vCPUs.", "Our DFT code, r²SCAN single point with band energies, 3 runs (80 atoms): from 21 s (12 k-points, bands at 29 k-points) to 40 s (12 k-points, bands at 81 k-points) on 16 vCPUs, summing to 89 s.", "Our DFT code, HSE06 single point with band energies (80 atoms, 12 k-points, bands at 1 k-point): 5.1 min on 32 vCPUs (Intel Xeon).", "Our DFT code, r²SCAN DFPT Γ-point phonons, permittivity and Born charges with their ground state (80 atoms, 24 k-points, further k-points of its own for the field's response): 14 min on 16 vCPUs (Intel Xeon).", "pydefect, finite-size charge corrections, 12 runs: 2 to 5 s each on 4 vCPUs, summing to 38 s.", "Our DFT code, r²SCAN+rVV10 single point, 4 runs (160 atoms, 1 k-point): from 38 s (charged cell) to 5.4 min on 4 vCPUs (Intel Xeon), summing to 9.6 min.", "Our DFT code, r²SCAN+rVV10 single point with band energies (80 atoms, 24 k-points, bands at 4 k-points): 42 s on 4 vCPUs (Intel Xeon).", "Its runs, timed or not, include those on the perfect crystal, and any on an element, but not those behind its hull of competing phases."]}}